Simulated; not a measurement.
{"formula": "Cs4MnSbCl12", "space_group": "P4/mmm", "property": "magnetic ground state among collinear orders", "method": {"name": "r²SCAN+U+rVV10 (U = 1.7 eV on Mn)", "program": "dft", "known_error": "On oxides and halides with a U in our tests, it told rightly whether a magnet has a net moment or is an antiferromagnet in 158 of 184, missed measured ordered moments by 0.3 μB on average, and gave an order to 10 of 11 that really have none. Its competing phases and elements may have used any of our builds. Put on one zero, their energies agreed within 0.13 meV per atom in nine of ten, but about one magnetic run in fifty ended in another state."}, "notes": ["The moments are spins alone, and a site's is that within a sphere whose radius is about 0.4 of its atom's shortest bond.", "A label such as Cl1 counts that element's sites, in the structure's order.", "The values with spin–orbit coupling rest on a further run, with no atom moved and the spins started along c. All the others leave it out.", "In our tests on five chlorides and bromides, the gap in r²SCAN with a U was up to 1.5 eV too narrow."], "caution": "Some of these results are doubtful; see the notes after them.", "values": {"magnetic_order": "antiferromagnetic", "kind_of_order_is_decided_in_this_method": true, "net_moment_μB_per_formula_unit": 0.0, "site_moments_μB": {"Mn": [3.77, -3.77], "Cl1": [0.07, -0.07]}, "with_spin_orbit": {"sizes_of_spin_moments_μB": {"Mn": 3.77}}, "without_it_on_the_same_k_points": {"sizes_of_spin_moments_μB": {"Mn": 3.77}}, "list_of_orders": [{"order": "spins opposed in all of the Mn–Mn pairs at 7.32 Å and all at 9.98 Å", "energy_meV_per_magnetic_atom": -1.1}, {"order": "the ground state's order (spins opposed in all of the Mn–Mn pairs at 7.32 Å and none at 9.98 Å)", "energy_meV_per_magnetic_atom": -1.1}, {"order": "spins opposed in none of the Mn–Mn pairs at 7.32 Å and all at 9.98 Å", "energy_meV_per_magnetic_atom": -0.1}, {"order": "parallel spins", "energy_meV_per_magnetic_atom": 0}]}, "structure": {"cell": {"a": 7.315, "c": 9.98}, "sites": [["Cs", "4i", 0, 0.5, 0.2269], ["Mn", "1a", 0, 0, 0], ["Sb", "1d", 0.5, 0.5, 0.5], ["Cl", "2g", 0, 0, 0.2312], ["Cl", "2h", 0.5, 0.5, 0.2609], ["Cl", "4j", 0.238, 0.238, 0], ["Cl", "4k", 0.2669, 0.2669, 0.5]], "relaxed_in": "r²SCAN+U+rVV10 (U = 1.7 eV on Mn)", "starting_structure": "a guess, made by putting other elements into another crystal's structure, and relaxing or resizing it with learned potentials"}, "ground_state": {"method": "r²SCAN+U+rVV10", "program": "dft", "energy_above_hull_meV_per_atom": 0}, "notes_on_the_results": {"notes": ["By their coarse meshes of k-points, the list's energies can be several meV off.", "Spins are opposed in all of the Mn–Mn pairs at 7.32 Å and in none at 9.98 Å. The spins form alternating (110) layers, 5.2 Å apart. With its spins parallel, the net moment is 3.99 μB per formula unit, which counts the spin outside the spheres too. The spins lie 7.3 Å or more apart and hardly couple, so they would be paramagnetic at all but the lowest temperatures.", "This is the lowest state found from eight collinear starts. The list's distances and energies, per Mn, are from rougher runs with fewer k-points, on the structure relaxed from parallel spins. With the full k-points, and relaxed only where that promised a gain, this state lies 1.6 meV per Mn below parallel spins. Relaxing this order promised next to no gain, so its structure is the one to which the parallel start relaxed. The list leaves out further states, from +0.2 up.", "The electrons with a U may settle in several states, and this is the lowest that a search found in this cell.", "The ground state's band edges weren't searched for again with spin–orbit coupling, so its gap with that may be too wide."]}}